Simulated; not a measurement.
{"formula": "YSbI6", "space_group": "C2", "property": "electric field gradients and quadrupole couplings", "method": {"name": "r²SCAN+rVV10", "program": "dft", "known_error": "In our tests on 74 crystals, 83 quadrupole couplings of various elements lay typically 10% from the measured ones, and within 25% four times in five, though small ones can be far off."}, "notes": ["The gradients are for atoms at rest. Vzz is the tensor's principal value of largest size. A coupling is the size of eQVzz/h, for the isotope's tabulated quadrupole moment Q (Stone, IAEA, INDC(NDS)-0833, 2021). A site's number counts its element's sites in the structure's order.", "Spin–orbit coupling is left out, which can move the gradients at and beside Sb and I. In our tests it moved some heavy elements' by next to nothing, and Bi's in Bi₂Se₃ by over half.", "The remaining notes are on the crystal's structure and ground state.", "The gap of a halide in r²SCAN+rVV10 is typically 25 to 35% too narrow, by our tests.", "With spin–orbit coupling a gap in r²SCAN+rVV10 is usually too narrow, so it needn't be nearer the real one than the gap without."], "structure": {"cell": {"a": 7.488, "b": 12.961, "c": 7.375, "beta": 109.59}, "sites": [["Y", "2a", 0, 0, 0], ["Sb", "2a", 0, 0.3333, 0], ["I", "4c", 0.2416, 0.1663, 0.2548], ["I", "4c", 0.2477, 0.3364, 0.7498], ["I", "4c", 0.248, 0.9967, 0.7494]], "relaxed_in": "r²SCAN+rVV10", "starting_structure": "a calculated one from the Open Quantum Materials Database"}, "values": {"sites": {"Y": {"Vzz_1e21_V_per_m2": 0.174, "asymmetry": 0.57}, "Sb": {"Vzz_1e21_V_per_m2": -1.21, "asymmetry": 0.32, "isotope": "121Sb", "quadrupole_coupling_size_MHz": 15.9, "highest_NQR_line_MHz": 4.69}, "I1": {"Vzz_1e21_V_per_m2": 33.2, "asymmetry": 0.79, "Vzz_axis": "towards a neighbouring Sb", "isotope": "127I", "quadrupole_coupling_size_MHz": 552, "highest_NQR_line_MHz": 151}, "I2": {"Vzz_1e21_V_per_m2": 34.1, "asymmetry": 0.77, "Vzz_axis": "towards a neighbouring Sb", "isotope": "127I", "quadrupole_coupling_size_MHz": 567, "highest_NQR_line_MHz": 156}, "I3": {"Vzz_1e21_V_per_m2": 34.3, "asymmetry": 0.76, "Vzz_axis": "towards a neighbouring Sb", "isotope": "127I", "quadrupole_coupling_size_MHz": 570, "highest_NQR_line_MHz": 157}}}, "ground_state": {"method": "r²SCAN+rVV10", "program": "dft", "energy_above_hull_meV_per_atom": 3, "magnetic_order": "none"}, "notes_on_the_results": {"notes": ["By Löwdin's projections, I1's p orbital along the axis of Vzz holds 1.59 electrons, and the two across it 1.84 each on average; I2's p orbital along the axis of Vzz holds 1.59 electrons, and the two across it 1.84 each on average; I3's p orbital along the axis of Vzz holds 1.59 electrons, and the two across it 1.84 each on average. These counts move charge from anions to cations, so they compare only between sites with like neighbours, and to about 0.03 electron. In our tests such counts followed large changes of a gradient, but not always those of about 10%."]}, "run_times": {"this_property": ["r²SCAN+rVV10 single point with electric field gradients (8 atoms, 5×5×5 k-mesh): 67 s on 4 vCPUs (Intel Xeon).", "r²SCAN+rVV10 single point (8 atoms, 5×5×5 k-mesh): 54 s on 4 vCPUs (Intel Xeon).", "Together these used 8.1 vCPU-minutes."]}}